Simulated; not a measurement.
{"material": "amorphous Si₀.₇Hf₀.₃O₂ on GaAs", "family": "amorphous insulators on silicon, germanium and other cubic channels", "design": {"channel": "GaAs", "host": "Si", "guest": "Hf", "share": 0.3, "nitrogen": 0}, "what": "one periodic stack of amorphous Si₀.₇Hf₀.₃O₂ and GaAs(001), with two interfaces", "formula": "Ga48Hf14As40O106Si33", "method": "A stack is periodic, with two abrupt interfaces on GaAs(001), and has no native oxide, interlayer, hydrogen or fixed charge. Both of the channel's faces end in Ga. The insulator has just enough extra anions to take the electrons of the faces' cut bonds. The insulator was melted and quenched between the faces by the learned potential PET-MAD, with every mass set to 25 u, under restraints that keep the channel whole, its back bonds free of anions, the anions apart and the film unpolarised. Then r²SCAN relaxed it for up to about eight steps at one k-point, with the channel's inner planes held, and lined up the two sides by the potentials at their atoms. The insulator's edges are medians over 6 cells of the glass alone, which PET-MAD quenched and r²SCAN relaxed. They are from PBE0 with 1/ε∞ of exact exchange, in one snapshot of PET-MAD's zero-point and 300 K vibrations. The channel's edges are HSE06's at r²SCAN's lattice, with the valence edge raised as spin–orbit coupling raises r²SCAN's. The code is our DFT code, but for the channel's lattice and spin–orbit shift and the glass's ε∞, which are VASP's.", "check_against_measurements": {"summary": "This method failed its check, against internal photoemission from one group on 12 channels and photoemission from seven groups on silicon. Between channels, a change in the insulator's conduction edge over the channel's valence edge was 0.68 eV off (root mean square), where 0.5 was allowed and predicting no change gives 0.70. A change of insulator was 0.69 eV off for electrons, against 0.64, and 0.87 for holes, against 0.92. Without silica, both were about twice as far off as predicting no change. Against internal photoemission, the conduction edges of insulators other than silica lay 0.5 eV too low on silicon, on average, and 0.5 eV too high on germanium. Barriers for holes were 0.7 eV too high on average, and Al₂O₃'s and HfO₂'s on silicon 0.9 to 2.3 eV too high. Nine of the alloy channels weren't compared, SiGe among them. The channel's gap, which the barrier for electrons subtracts, is unchecked, as are the density, the permittivity and the bonds.", "properties": {}}, "caveats": ["The potential feels no long-range field, and it sets where the ions near the interface end up, and so the interface's dipole. Melting eight pairs again in r²SCAN moved their mean barriers by up to 0.7 eV, and the standard errors leave that out.", "A stack has a gap if r²SCAN gives it over 0.3 eV at its one k-point. The others are averaged in, and the mean is unsound if they are the majority.", "By our own rule, a cell is partly crystallised if its cations' strongest Bragg peak is over half a perfect crystal's. Glassy ones have 0.15 to 0.4 of it, and some lie between.", "The hybrid's gaps of these glasses can miss those of real films by about 2 eV either way. Silica's is 9.9 eV against a measured 8.9 (Afanas'ev and Stesmans, 2000)."], "this_stack": {"electron_barrier_ev": 3.456, "hole_barrier_ev": 3.759, "r2scan_gap_at_one_k_point_ev": 1.783}, "mean_of_all_stacks": {"electron_barrier_ev": 3.045, "hole_barrier_ev": 4.17, "percent_with_a_gap": 100.0}, "partly_crystallised": false, "strongest_bragg_peak_of_the_cations": 0.235, "mean_atom_of_the_channel_faces": {"bonds_to_insulator_anions": 1.812, "bonds_to_insulator_cations": 0.125, "bonds_along_the_face": 0.0, "share_with_under_four_bonds": 0.25}, "largest_force_left_ev_angstrom": 0.213, "quench_ps": 13.8, "structure_from_learned_potential": {"lattice_angstrom": [[11.336, 0.0, 0.0], [0.0, 11.336, 0.0], [0.0, 0.0, 34.29]], "sites_fractional": [["Ga", 0.0295, 0.0353, 0.4272], ["Ga", 0.2305, 0.2504, 0.4124], ["Ga", 0.0229, 0.5251, 0.4176], ["Ga", 0.2438, 0.7515, 0.4036], ["Ga", 0.4843, 0.9708, 0.4121], ["Ga", 0.765, 0.2626, 0.4073], ["Ga", 0.5027, 0.5192, 0.4071], ["Ga", 0.7213, 0.7257, 0.4122], ["As", 0.1163, 0.3807, 0.3719], ["As", 0.3764, 0.1278, 0.376], ["As", 0.1122, 0.8905, 0.3751], ["As", 0.3686, 0.6242, 0.366], ["As", 0.6221, 0.3749, 0.3708], ["As", 0.8829, 0.1156, 0.376], ["As", 0.62, 0.8672, 0.3691], ["As", 0.8787, 0.6285, 0.3752], ["Ga", 0.996, 0.2482, 0.3311], ["Ga", 0.2503, 0.003, 0.3326], ["Ga", 0.9973, 0.7536, 0.3322], ["Ga", 0.2439, 0.4943, 0.3288], ["Ga", 0.4996, 0.2459, 0.331], ["Ga", 0.7499, 0.9974, 0.3316], ["Ga", 0.4983, 0.7497, 0.3276], ["Ga", 0.755, 0.5022, 0.3317], ["As", 0.125, 0.125, 0.2893], ["As", 0.375, 0.375, 0.2893], ["As", 0.125, 0.625, 0.2893], ["As", 0.375, 0.875, 0.2893], ["As", 0.625, 0.125, 0.2893], ["As", 0.875, 0.375, 0.2893], ["As", 0.625, 0.625, 0.2893], ["As", 0.875, 0.875, 0.2893], ["Ga", 0.0, 0.0, 0.248], ["Ga", 0.25, 0.25, 0.248], ["Ga", 0.0, 0.5, 0.248], ["Ga", 0.25, 0.75, 0.248], ["Ga", 0.5, 0.0, 0.248], ["Ga", 0.75, 0.25, 0.248], ["Ga", 0.5, 0.5, 0.248], ["Ga", 0.75, 0.75, 0.248], ["As", 0.125, 0.375, 0.2066], ["As", 0.375, 0.125, 0.2066], ["As", 0.125, 0.875, 0.2066], ["As", 0.375, 0.625, 0.2066], ["As", 0.625, 0.375, 0.2066], ["As", 0.875, 0.125, 0.2066], ["As", 0.625, 0.875, 0.2066], ["As", 0.875, 0.625, 0.2066], ["Ga", 0.0, 0.25, 0.1653], ["Ga", 0.25, 0.0, 0.1653], ["Ga", 0.0, 0.75, 0.1653], ["Ga", 0.25, 0.5, 0.1653], ["Ga", 0.5, 0.25, 0.1653], ["Ga", 0.75, 0.0, 0.1653], ["Ga", 0.5, 0.75, 0.1653], ["Ga", 0.75, 0.5, 0.1653], ["As", 0.125, 0.125, 0.124], ["As", 0.375, 0.375, 0.124], ["As", 0.125, 0.625, 0.124], ["As", 0.375, 0.875, 0.124], ["As", 0.625, 0.125, 0.124], ["As", 0.875, 0.375, 0.124], ["As", 0.625, 0.625, 0.124], ["As", 0.875, 0.875, 0.124], ["Ga", 0.9947, 0.0039, 0.0835], ["Ga", 0.2506, 0.2532, 0.0826], ["Ga", 0.9976, 0.4981, 0.082], ["Ga", 0.2495, 0.7505, 0.0847], ["Ga", 0.501, 0.005, 0.0816], ["Ga", 0.7541, 0.245, 0.0822], ["Ga", 0.4996, 0.5058, 0.0801], ["Ga", 0.7443, 0.7547, 0.0809], ["As", 0.1353, 0.3823, 0.0404], ["As", 0.3722, 0.1293, 0.0391], ["As", 0.1217, 0.8726, 0.0461], ["As", 0.3748, 0.6404, 0.0419], ["As", 0.6332, 0.3733, 0.035], ["As", 0.8968, 0.1453, 0.0417], ["As", 0.624, 0.8872, 0.0372], ["As", 0.8763, 0.6284, 0.0401], ["Ga", 0.1119, 0.2395, 0.9885], ["Ga", 0.244, 0.9864, 0.0026], ["Ga", 0.0299, 0.7317, 0.0019], ["Ga", 0.2369, 0.5369, 0.9995], ["Ga", 0.4867, 0.2623, 0.9968], ["Ga", 0.7733, 0.0152, 0.0058], ["Ga", 0.4546, 0.7962, 0.9993], ["Ga", 0.7941, 0.477, 0.9984], ["O", 0.3414, 0.2661, 0.5277], ["O", 0.3589, 0.534, 0.7931], ["O", 0.4671, 0.6243, 0.852], ["O", 0.2356, 0.3388, 0.457], ["Hf", 0.2954, 0.9097, 0.558], ["Hf", 0.9356, 0.0486, 0.7806], ["Hf", 0.6939, 0.7318, 0.5569], ["Si", 0.3793, 0.5791, 0.6957], ["O", 0.943, 0.3982, 0.6638], ["O", 0.2337, 0.5634, 0.8602], ["O", 0.3634, 0.0422, 0.5839], ["O", 0.5791, 0.5793, 0.7637], ["O", 0.8478, 0.1642, 0.6767], ["O", 0.2503, 0.1516, 0.8508], ["O", 0.4998, 0.2413, 0.5798], ["Hf", 0.8624, 0.3157, 0.7077], ["O", 0.286, 0.3654, 0.8939], ["Si", 0.1403, 0.7027, 0.7146], ["O", 0.6205, 0.6111, 0.4268], ["O", 0.6444, 0.1701, 0.7891], ["O", 0.9838, 0.4244, 0.7399], ["Si", 0.5771, 0.2658, 0.8161], ["O", 0.2032, 0.3931, 0.6657], ["O", 0.8959, 0.1988, 0.752], ["Si", 0.6281, 0.8662, 0.4784], ["O", 0.1428, 0.9702, 0.5346], ["O", 0.8811, 0.4547, 0.9554], ["O", 0.3577, 0.8741, 0.757], ["Si", 0.6196, 0.7388, 0.9279], ["O", 0.403, 0.4597, 0.5715], ["O", 0.446, 0.4826, 0.454], ["O", 0.5592, 0.6283, 0.5389], ["O", 0.5019, 0.1018, 0.6408], ["O", 0.0427, 0.1346, 0.889], ["Si", 0.8506, 0.4032, 0.4801], ["O", 0.351, 0.8976, 0.9775], ["O", 0.08, 0.2746, 0.531], ["Hf", 0.9629, 0.1398, 0.635], ["O", 0.3691, 0.9831, 0.8233], ["O", 0.8794, 0.3267, 0.8171], ["O", 0.9904, 0.7744, 0.8271], ["O", 0.2425, 0.2507, 0.9592], ["O", 0.4233, 0.4668, 0.7224], ["O", 0.149, 0.2657, 0.7485], ["Si", 0.026, 0.9246, 0.5106], ["Si", 0.5881, 0.6745, 0.7283], ["Si", 0.3848, 0.8171, 0.4761], ["O", 0.7419, 0.8135, 0.4561], ["O", 0.1249, 0.629, 0.9788], ["Si", 0.7802, 0.844, 0.7356], ["O", 0.4609, 0.2931, 0.9463], ["Si", 0.3841, 0.8567, 0.8029], ["O", 0.6456, 0.7987, 0.7426], ["Si", 0.2842, 0.9259, 0.7204], ["O", 0.7989, 0.8143, 0.6023], ["O", 0.9404, 0.9055, 0.898], ["O", 0.2872, 0.7172, 0.4859], ["Si", 0.5017, 0.0015, 0.674], ["O", 0.3438, 0.1715, 0.7777], ["O", 0.6733, 0.6114, 0.9129], ["O", 0.8811, 0.6904, 0.8964], ["Si", 0.9964, 0.7812, 0.7793], ["Si", 0.9326, 0.8631, 0.5902], ["Hf", 0.2048, 0.2269, 0.4971], ["O", 0.3429, 0.7525, 0.5778], ["Si", 0.1468, 0.6873, 0.4827], ["O", 0.7376, 0.8195, 0.9376], ["O", 0.3151, 0.2144, 0.6994], ["O", 0.6061, 0.6884, 0.6075], ["O", 0.056, 0.1504, 0.8109], ["O", 0.4525, 0.6925, 0.7128], ["Si", 0.237, 0.256, 0.6617], ["O", 0.5483, 0.3797, 0.5192], ["O", 0.8567, 0.3113, 0.8945], ["Si", 0.3364, 0.6152, 0.832], ["Hf", 0.9818, 0.0664, 0.9379], ["O", 0.0631, 0.4301, 0.9043], ["O", 0.8658, 0.7592, 0.7614], ["O", 0.9869, 0.2499, 0.9521], ["O", 0.137, 0.6441, 0.4362], ["O", 0.324, 0.4723, 0.9613], ["O", 0.0412, 0.6478, 0.6861], ["Si", 0.1186, 0.102, 0.8513], ["O", 0.5707, 0.9818, 0.4571], ["O", 0.8332, 0.6388, 0.5428], ["O", 0.1102, 0.9579, 0.8489], ["O", 0.2102, 0.0411, 0.7336], ["O", 0.8722, 0.3638, 0.525], ["O", 0.3694, 0.9576, 0.6842], ["O", 0.3139, 0.2343, 0.6231], ["O", 0.0085, 0.4487, 0.5794], ["Si", 0.2549, 0.1762, 0.7406], ["Si", 0.4211, 0.1551, 0.6067], ["O", 0.1103, 0.0673, 0.9784], ["Si", 0.1768, 0.4352, 0.8733], ["O", 0.1095, 0.5999, 0.5166], ["O", 0.192, 0.8291, 0.7035], ["O", 0.9772, 0.009, 0.4766], ["Si", 0.4704, 0.4836, 0.7677], ["O", 0.1158, 0.1788, 0.6571], ["O", 0.7897, 0.9832, 0.7499], ["O", 0.3965, 0.5776, 0.6491], ["O", 0.5188, 0.8165, 0.8128], ["O", 0.0933, 0.6948, 0.7597], ["Si", 0.9497, 0.3671, 0.9255], ["O", 0.737, 0.4857, 0.4783], ["O", 0.925, 0.8979, 0.5434], ["O", 0.3727, 0.9213, 0.5075], ["O", 0.5387, 0.7141, 0.964], ["O", 0.6646, 0.6392, 0.6898], ["Hf", 0.6958, 0.7731, 0.6534], ["O", 0.3005, 0.7504, 0.8193], ["O", 0.8823, 0.9812, 0.8302], ["O", 0.5176, 0.7659, 0.4753], ["O", 0.8215, 0.0435, 0.9565], ["O", 0.8109, 0.5029, 0.8583], ["O", 0.5544, 0.802, 0.891], ["Si", 0.8751, 0.8018, 0.9261], ["O", 0.8131, 0.8429, 0.69], ["Si", 0.3271, 0.3474, 0.9392], ["O", 0.0676, 0.8049, 0.4872], ["O", 0.3548, 0.8609, 0.431], ["O", 0.1297, 0.3825, 0.8321], ["O", 0.9655, 0.4719, 0.463], ["Hf", 0.5734, 0.5265, 0.4897], ["O", 0.8304, 0.286, 0.4531], ["Si", 0.9721, 0.3274, 0.5568], ["O", 0.5642, 0.0565, 0.7119], ["O", 0.2401, 0.5975, 0.7094], ["Hf", 0.692, 0.14, 0.7364], ["Si", 0.8018, 0.3614, 0.8539], ["Hf", 0.9934, 0.6074, 0.559], ["O", 0.6563, 0.8713, 0.5245], ["O", 0.6662, 0.3209, 0.8481], ["O", 0.031, 0.9142, 0.7659], ["Hf", 0.4426, 0.6155, 0.5937], ["O", 0.957, 0.8205, 0.9636], ["O", 0.5211, 0.367, 0.7882], ["Si", 0.4477, 0.3395, 0.5493], ["Si", 0.5594, 0.7346, 0.849], ["Hf", 0.0325, 0.3242, 0.789], ["O", 0.0219, 0.7503, 0.5914], ["O", 0.6964, 0.3053, 0.7181], ["Si", 0.7676, 0.6223, 0.877], ["O", 0.9667, 0.9743, 0.6165], ["O", 0.6975, 0.6967, 0.8434], ["O", 0.575, 0.8901, 0.6573], ["O", 0.4737, 0.195, 0.8389], ["Si", 0.3613, 0.125, 0.8223], ["Si", 0.9796, 0.8983, 0.8511], ["O", 0.1559, 0.1294, 0.4426], ["O", 0.9291, 0.2306, 0.588], ["Hf", 0.0712, 0.475, 0.6907]]}, "structure_after_r2scan": {"lattice_angstrom": [[11.336, 0.0, 0.0], [0.0, 11.336, 0.0], [0.0, 0.0, 34.29]], "sites_fractional": [["Ga", 0.0372, 0.0206, 0.4267], ["Ga", 0.2313, 0.2471, 0.4113], ["Ga", 0.0222, 0.5209, 0.4162], ["Ga", 0.2503, 0.7452, 0.4038], ["Ga", 0.4868, 0.9693, 0.4145], ["Ga", 0.7755, 0.2502, 0.4053], ["Ga", 0.5125, 0.5141, 0.4078], ["Ga", 0.7216, 0.7225, 0.4141], ["As", 0.1155, 0.3768, 0.3714], ["As", 0.3801, 0.126, 0.3767], ["As", 0.118, 0.8821, 0.3747], ["As", 0.3753, 0.6186, 0.3672], ["As", 0.63, 0.369, 0.3714], ["As", 0.8882, 0.1019, 0.3745], ["As", 0.6196, 0.8647, 0.3705], ["As", 0.8789, 0.6289, 0.3754], ["Ga", 0.9947, 0.2448, 0.3307], ["Ga", 0.2523, 0.0023, 0.3327], ["Ga", 0.9975, 0.7516, 0.3317], ["Ga", 0.2446, 0.4942, 0.3292], ["Ga", 0.5013, 0.2462, 0.3312], ["Ga", 0.7471, 0.9934, 0.3313], ["Ga", 0.4982, 0.749, 0.3281], ["Ga", 0.7561, 0.5021, 0.3318], ["As", 0.125, 0.125, 0.2893], ["As", 0.375, 0.375, 0.2893], ["As", 0.125, 0.625, 0.2893], ["As", 0.375, 0.875, 0.2893], ["As", 0.625, 0.125, 0.2893], ["As", 0.875, 0.375, 0.2893], ["As", 0.625, 0.625, 0.2893], ["As", 0.875, 0.875, 0.2893], ["Ga", 0.0, 0.0, 0.248], ["Ga", 0.25, 0.25, 0.248], ["Ga", 0.0, 0.5, 0.248], ["Ga", 0.25, 0.75, 0.248], ["Ga", 0.5, 0.0, 0.248], ["Ga", 0.75, 0.25, 0.248], ["Ga", 0.5, 0.5, 0.248], ["Ga", 0.75, 0.75, 0.248], ["As", 0.125, 0.375, 0.2066], ["As", 0.375, 0.125, 0.2066], ["As", 0.125, 0.875, 0.2066], ["As", 0.375, 0.625, 0.2066], ["As", 0.625, 0.375, 0.2066], ["As", 0.875, 0.125, 0.2066], ["As", 0.625, 0.875, 0.2066], ["As", 0.875, 0.625, 0.2066], ["Ga", 0.0, 0.25, 0.1653], ["Ga", 0.25, 0.0, 0.1653], ["Ga", 0.0, 0.75, 0.1653], ["Ga", 0.25, 0.5, 0.1653], ["Ga", 0.5, 0.25, 0.1653], ["Ga", 0.75, 0.0, 0.1653], ["Ga", 0.5, 0.75, 0.1653], ["Ga", 0.75, 0.5, 0.1653], ["As", 0.125, 0.125, 0.124], ["As", 0.375, 0.375, 0.124], ["As", 0.125, 0.625, 0.124], ["As", 0.375, 0.875, 0.124], ["As", 0.625, 0.125, 0.124], ["As", 0.875, 0.375, 0.124], ["As", 0.625, 0.625, 0.124], ["As", 0.875, 0.875, 0.124], ["Ga", 0.9929, 0.0056, 0.084], ["Ga", 0.2476, 0.2565, 0.0824], ["Ga", 0.9964, 0.499, 0.0807], ["Ga", 0.2494, 0.7482, 0.085], ["Ga", 0.4993, 0.0064, 0.0825], ["Ga", 0.752, 0.2478, 0.082], ["Ga", 0.4999, 0.5041, 0.0801], ["Ga", 0.7443, 0.7537, 0.0806], ["As", 0.1313, 0.3825, 0.0392], ["As", 0.3701, 0.1294, 0.0402], ["As", 0.1196, 0.8722, 0.0476], ["As", 0.371, 0.6345, 0.0419], ["As", 0.6315, 0.3738, 0.0338], ["As", 0.8959, 0.1472, 0.0421], ["As", 0.6208, 0.8871, 0.0389], ["As", 0.8729, 0.6288, 0.0371], ["Ga", 0.1012, 0.2321, 0.9891], ["Ga", 0.2451, 0.9854, 0.005], ["Ga", 0.0276, 0.7399, 0.0014], ["Ga", 0.2312, 0.5374, 0.9977], ["Ga", 0.4811, 0.2619, 0.9972], ["Ga", 0.7655, 0.0181, 0.0081], ["Ga", 0.4525, 0.7941, 0.0025], ["Ga", 0.7909, 0.4745, 0.9945], ["O", 0.3455, 0.2348, 0.5265], ["O", 0.3615, 0.5174, 0.7927], ["O", 0.4626, 0.6092, 0.8537], ["O", 0.2339, 0.3312, 0.4573], ["Hf", 0.2997, 0.8864, 0.5609], ["Hf", 0.9526, 0.0297, 0.7752], ["Hf", 0.6922, 0.7036, 0.5538], ["Si", 0.3826, 0.5498, 0.6944], ["O", 0.9052, 0.4025, 0.6644], ["O", 0.2299, 0.5434, 0.8579], ["O", 0.355, 0.0211, 0.59], ["O", 0.5801, 0.5586, 0.7638], ["O", 0.8826, 0.1375, 0.6713], ["O", 0.2304, 0.1338, 0.8484], ["O", 0.5002, 0.2099, 0.5804], ["Hf", 0.8555, 0.2792, 0.7025], ["O", 0.2773, 0.3463, 0.8933], ["Si", 0.149, 0.6692, 0.7147], ["O", 0.6283, 0.6026, 0.4299], ["O", 0.6214, 0.1396, 0.7914], ["O", 0.0038, 0.372, 0.7338], ["Si", 0.5647, 0.2434, 0.8174], ["O", 0.1708, 0.3637, 0.6548], ["O", 0.8673, 0.1753, 0.7538], ["Si", 0.6294, 0.8616, 0.4797], ["O", 0.1432, 0.9298, 0.5386], ["O", 0.8734, 0.4352, 0.9519], ["O", 0.382, 0.8493, 0.7564], ["Si", 0.6176, 0.7253, 0.9329], ["O", 0.4072, 0.4284, 0.5704], ["O", 0.4519, 0.4602, 0.4528], ["O", 0.5583, 0.5997, 0.5358], ["O", 0.5228, 0.0678, 0.6399], ["O", 0.0523, 0.1021, 0.8968], ["Si", 0.8609, 0.381, 0.4761], ["O", 0.3503, 0.8946, 0.98], ["O", 0.0861, 0.2475, 0.5294], ["Hf", 0.9773, 0.094, 0.627], ["O", 0.3602, 0.9685, 0.8213], ["O", 0.8655, 0.3394, 0.813], ["O", 0.9917, 0.7493, 0.8254], ["O", 0.2386, 0.2491, 0.9633], ["O", 0.4282, 0.4409, 0.7223], ["O", 0.095, 0.1536, 0.7569], ["Si", 0.0313, 0.8941, 0.5107], ["Si", 0.5904, 0.65, 0.7273], ["Si", 0.3869, 0.8103, 0.4765], ["O", 0.7449, 0.814, 0.4571], ["O", 0.1203, 0.6345, 0.979], ["Si", 0.7875, 0.8163, 0.7334], ["O", 0.4536, 0.2958, 0.9474], ["Si", 0.3887, 0.8406, 0.8033], ["O", 0.6521, 0.7723, 0.7416], ["Si", 0.3098, 0.8859, 0.7177], ["O", 0.8049, 0.7725, 0.5993], ["O", 0.9196, 0.8883, 0.8922], ["O", 0.2936, 0.7048, 0.4844], ["Si", 0.5228, 0.963, 0.6718], ["O", 0.3208, 0.1572, 0.7772], ["O", 0.6699, 0.5953, 0.9199], ["O", 0.8795, 0.6681, 0.9013], ["Si", 0.0035, 0.7557, 0.7774], ["Si", 0.9368, 0.8193, 0.5858], ["Hf", 0.2095, 0.2087, 0.4939], ["O", 0.351, 0.7275, 0.5782], ["Si", 0.1571, 0.6628, 0.4812], ["O", 0.7381, 0.805, 0.9402], ["O", 0.2579, 0.2209, 0.7059], ["O", 0.61, 0.6513, 0.6052], ["O", 0.0092, 0.1428, 0.8223], ["O", 0.4539, 0.665, 0.7115], ["Si", 0.2267, 0.2342, 0.6597], ["O", 0.5532, 0.3423, 0.5194], ["O", 0.8603, 0.2839, 0.8903], ["Si", 0.3351, 0.5984, 0.8313], ["Hf", 0.9784, 0.0364, 0.9428], ["O", 0.0569, 0.4106, 0.9017], ["O", 0.8733, 0.7321, 0.7594], ["O", 0.98, 0.2335, 0.9522], ["O", 0.1452, 0.6308, 0.4342], ["O", 0.3073, 0.4737, 0.9569], ["O", 0.0428, 0.63, 0.6864], ["Si", 0.0999, 0.0838, 0.8539], ["O", 0.572, 0.9806, 0.4601], ["O", 0.826, 0.6095, 0.5358], ["O", 0.095, 0.9424, 0.8456], ["O", 0.2339, 0.001, 0.7271], ["O", 0.8833, 0.3465, 0.5216], ["O", 0.3909, 0.9148, 0.6804], ["O", 0.344, 0.2154, 0.6346], ["O", 0.0092, 0.4212, 0.5775], ["Si", 0.2291, 0.1342, 0.7417], ["Si", 0.4295, 0.1274, 0.6107], ["O", 0.1072, 0.0597, 0.9826], ["Si", 0.171, 0.4158, 0.8709], ["O", 0.1279, 0.565, 0.513], ["O", 0.2162, 0.7877, 0.7037], ["O", 0.9982, 0.9871, 0.4771], ["Si", 0.4715, 0.4636, 0.7675], ["O", 0.1318, 0.1356, 0.6454], ["O", 0.8025, 0.9564, 0.7459], ["O", 0.4003, 0.5465, 0.6478], ["O", 0.5206, 0.8066, 0.8182], ["O", 0.1009, 0.6646, 0.7597], ["Si", 0.9448, 0.3446, 0.9232], ["O", 0.7321, 0.4348, 0.4723], ["O", 0.9229, 0.869, 0.5409], ["O", 0.3735, 0.9075, 0.5103], ["O", 0.5414, 0.7053, 0.9704], ["O", 0.666, 0.6072, 0.6897], ["Hf", 0.7084, 0.731, 0.6509], ["O", 0.3023, 0.7342, 0.8183], ["O", 0.8764, 0.9511, 0.8205], ["O", 0.5198, 0.7634, 0.4738], ["O", 0.8137, 0.0358, 0.9585], ["O", 0.7929, 0.4814, 0.8647], ["O", 0.5465, 0.7827, 0.8964], ["Si", 0.8724, 0.7921, 0.9248], ["O", 0.8197, 0.8063, 0.6879], ["Si", 0.3176, 0.3427, 0.9393], ["O", 0.0663, 0.771, 0.4885], ["O", 0.3535, 0.8604, 0.4323], ["O", 0.124, 0.3628, 0.8292], ["O", 0.9601, 0.4764, 0.4628], ["Hf", 0.5777, 0.4867, 0.4899], ["O", 0.8675, 0.2667, 0.4474], ["Si", 0.9769, 0.2996, 0.5543], ["O", 0.5784, 0.0121, 0.7114], ["O", 0.2413, 0.5587, 0.7071], ["Hf", 0.6889, 0.1061, 0.7415], ["Si", 0.7931, 0.344, 0.8533], ["Hf", 0.9899, 0.5677, 0.5484], ["O", 0.6543, 0.8527, 0.5263], ["O", 0.6611, 0.2918, 0.8485], ["O", 0.0424, 0.8864, 0.7631], ["Hf", 0.4463, 0.5858, 0.5922], ["O", 0.9642, 0.8332, 0.9592], ["O", 0.5206, 0.3479, 0.7888], ["Si", 0.4499, 0.3062, 0.5492], ["Si", 0.5551, 0.7197, 0.8537], ["Hf", 0.0161, 0.2981, 0.7899], ["O", 0.0207, 0.7027, 0.5835], ["O", 0.6901, 0.2541, 0.7116], ["Si", 0.7617, 0.6035, 0.8832], ["O", 0.9779, 0.9243, 0.614], ["O", 0.6937, 0.6814, 0.8501], ["O", 0.595, 0.8542, 0.6534], ["O", 0.4525, 0.1841, 0.8394], ["Si", 0.344, 0.1098, 0.8214], ["Si", 0.967, 0.8763, 0.8464], ["O", 0.1624, 0.1187, 0.4403], ["O", 0.933, 0.1976, 0.5837], ["Hf", 0.0539, 0.4551, 0.6842]]}, "definitions": "The barrier for holes is the channel's valence edge less the insulator's, and that for electrons is the insulator's conduction edge less the channel's. By our own rule, the glass's valence edge passes over one filled level for every 20 anions, which in oxides usually puts it 0.2 to 0.7 eV under the highest, and with nitrogen can put it further. Its conduction edge passes over up to as many empty levels that are spread over fewer than ten atoms.", "run_times": ["r²SCAN and HSE06 on the channel's crystal in our DFT code (8 atoms): 46 s on 16 vCPUs (Intel Xeon).", "melt, quench and vibrations of the glass with PET-MAD, 6 runs (111 atoms): 2,100 to 2,562 s each on 4 vCPUs (AMD EPYC).", "r²SCAN relaxation of the glass in our DFT code, 6 runs (111 atoms): 136 to 384 s each on 16 vCPUs (AMD EPYC, Intel Xeon).", "levels of the glass in our DFT code, once with HSE06 and twice with dielectric-dependent PBE0, 6 runs (111 atoms): 381 to 595 s each on 16 vCPUs (AMD EPYC, Intel Xeon).", "melt and quench of the insulator on the channel with PET-MAD, 10 runs (241 atoms): 856 to 1,447 s each on 16 vCPUs (AMD EPYC, Intel Xeon).", "r²SCAN relaxation of the stack in our DFT code, 10 runs (241 atoms): 224 to 733 s each on 16 vCPUs (AMD EPYC, Intel Xeon)."]}